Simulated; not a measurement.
{"formula": "La3LuSe6", "space_group": "Pnnm", "property": "the gap in a hybrid made for molecules, with unscreened exchange at long range", "method": {"name": "a long-range corrected hybrid, starting from the crystal as relaxed in r²SCAN+rVV10", "program": "dft", "settings": {"hybrid": "CAM-B3LYP"}, "run_in": "CAM-B3LYP", "as_run": ["The DFT code calculated the crystal as relaxed in r²SCAN+rVV10, with no atom moved, in CAM-B3LYP, which has 19% exact exchange at short range and 65% at long range, with parameters fitted to molecules."], "in_general": "CAM-B3LYP (Yanai et al., 2004) and LC-ωPBE (Vydrov and Scuseria, 2006) lack a crystal's screening. Spin–orbit coupling and zero-point motion are left out. Allowing for those, in our tests CAM-B3LYP's gaps were 1 to 3 eV too wide in semiconductors and main-group oxides, and LC-ωPBE's 4 to 5, reaching 5 and 7 with partly filled d shells. CAM-B3LYP was within about 1 eV in alkali halides and alkaline-earth fluorides. The DFT code gives the levels and the moments. Our own scripts find the band edges, taking levels between the k-mesh's points from a like hybrid of shorter range."}, "notes": ["The DFT code calculated the crystal as relaxed in r²SCAN+rVV10, with no atom moved, in CAM-B3LYP, which has 19% exact exchange at short range and 65% at long range, with parameters fitted to molecules."], "structure": {"cell": {"a": 14.684, "b": 17.66, "c": 4.166}, "sites": [["La", "4g", 0.2483, 0.1003, 0], ["La", "4g", 0.3191, 0.8492, 0], ["La", "4g", 0.4512, 0.2817, 0], ["Lu", "2a", 0, 0, 0], ["Lu", "2c", 0, 0.5, 0], ["Se", "4g", 0.1039, 0.2458, 0], ["Se", "4g", 0.1248, 0.89, 0], ["Se", "4g", 0.1865, 0.71, 0], ["Se", "4g", 0.187, 0.4772, 0], ["Se", "4g", 0.4091, 0.5774, 0], ["Se", "4g", 0.4767, 0.1046, 0]], "relaxed_in": "r²SCAN+rVV10", "starting_structure": "a measured one from the Crystallography Open Database"}, "values": {"band_gap_by_CAM-B3LYP_in_eV": 3.66}, "notes_on_the_results": {"notes": ["Band gap (CAM-B3LYP): 3.66 eV, direct, at Γ. r²SCAN+rVV10's own gap is 0.68 eV, and direct."]}, "run_times": {"this_calculation": ["CAM-B3LYP single point (40 atoms, 6 k-points): 28 min on 32 vCPUs (Intel Xeon).", "The DFT code, double-range-separated hybrid single point with band energies (40 atoms, 6 k-points, bands at 3 k-points): 7.0 min on 32 vCPUs (AMD EPYC).", "Together these used 19 vCPU-hours."]}}